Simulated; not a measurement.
{"formula": "CuTa2Se6", "space_group": "C2/m", "property": "electric field gradients and quadrupole couplings", "method": {"name": "r²SCAN+rVV10", "program": "dft", "known_error": "In our tests on 74 crystals, 83 quadrupole couplings of various elements lay typically 10% from the measured ones, and within 25% four times in five, though small ones can be far off."}, "notes": ["The gradients are for atoms at rest. Vzz is the tensor's principal value of largest size. A coupling is the size of eQVzz/h, for the isotope's tabulated quadrupole moment Q (Stone, IAEA, INDC(NDS)-0833, 2021). A site's number counts its element's sites in the structure's order.", "Spin–orbit coupling is left out, which can move the gradients at and beside Ta. In our tests it moved some heavy elements' by next to nothing, and Bi's in Bi₂Se₃ by over half."], "caution": "Some of these results are doubtful; see the notes after them.", "values": {"sites": {"Cu": {"Vzz_1e21_V_per_m2": -0.53, "asymmetry": 0.63, "Vzz_axis": "at 28° to its shortest bond (to Se)", "isotope": "63Cu", "quadrupole_coupling_size_MHz": 2.83, "highest_NQR_line_MHz": 1.51}, "Ta": {"Vzz_1e21_V_per_m2": 10.6, "asymmetry": 0.92, "isotope": "181Ta", "quadrupole_coupling_size_MHz": 813, "highest_NQR_line_MHz": 158}, "Se1": {"Vzz_1e21_V_per_m2": 12.1, "asymmetry": 0.83}, "Se2": {"Vzz_1e21_V_per_m2": 13.9, "asymmetry": 0.23}, "Se3": {"Vzz_1e21_V_per_m2": -4.58, "asymmetry": 0.24}}}, "structure": {"cell": {"a": 12.67, "b": 3.39, "c": 10.573, "beta": 118.23}, "sites": [["Cu", "2a", 0, 0, 0], ["Ta", "4i", 0.3179, 0, 0.7097], ["Se", "4i", 0.0073, 0, 0.2295], ["Se", "4i", 0.2154, 0, 0.1267], ["Se", "4i", 0.3431, 0, 0.4652]], "relaxed_in": "r²SCAN+rVV10", "starting_structure": "a calculated one from the Alexandria database"}, "ground_state": {"method": "r²SCAN+rVV10", "program": "dft", "energy_above_hull_meV_per_atom": 62, "magnetic_order": "none"}, "notes_on_the_results": {"notes": ["By Löwdin's projections, Cu's d orbitals hold 9.62 electrons, and dxy + dx²−y² − (dxz + dyz)/2 − dz² is +0.13, with z along the axis of Vzz. These counts move charge from anions to cations, so they compare only between sites with like neighbours, and to about 0.03 electron. A positive imbalance makes Vzz more positive, but uneven p orbitals, which aren't counted, often outweigh it.", "At Ta, Se1, Se2 and Se3, a coarser mesh of k-points may change the gradient by up to a quarter, or by 0.04 × 10²¹ V/m² where it is small.", "Where the asymmetry is near 1, Vzz's sign and axis say little."]}, "run_times": {"this_property": ["r²SCAN+rVV10 single point with electric field gradients, 2 runs (9 atoms): 22 s (1,080 k-points) and 25 s (2,100 k-points) on 16 vCPUs (AMD EPYC).", "r²SCAN+rVV10 single point (9 atoms, 432 k-points): 21 s on 16 vCPUs (AMD EPYC).", "Together these used 18 vCPU-minutes."]}}